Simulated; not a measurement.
{"formula": "KTl3(SeO3)2", "space_group": "C2/m", "property": "electric field gradients and quadrupole couplings", "method": {"name": "r²SCAN", "program": "dft", "known_error": "In our tests on 74 crystals, 83 quadrupole couplings of various elements lay typically 10% from the measured ones, and within 25% four times in five, though small ones can be far off."}, "notes": ["The gradients are for atoms at rest. Vzz is the tensor's principal value of largest size. A coupling is the size of eQVzz/h, for the isotope's tabulated quadrupole moment Q (Stone, IAEA, INDC(NDS)-0833, 2021). A site's number counts its element's sites in the structure's order.", "Spin–orbit coupling is left out, which can move the gradients at and beside Tl. In our tests it moved some heavy elements' by next to nothing, and Bi's in Bi₂Se₃ by over half.", "We haven't compared a gradient at Tl1 and Tl2 with measurement, so the known error doesn't cover it.", "The remaining notes are on the crystal's structure and ground state.", "The gap in r²SCAN is typically 20 to 30% too narrow, by our tests.", "With spin–orbit coupling a gap in r²SCAN is usually too narrow, so it needn't be nearer the real one than the gap without."], "caution": "Some of these results are doubtful; see the notes after them.", "values": {"sites": {"K": {"Vzz_1e21_V_per_m2": 2.66, "asymmetry": 0.55, "Vzz_axis": "along b", "isotope": "39K", "quadrupole_coupling_size_MHz": 3.88, "highest_NQR_line_MHz": 2.04}, "Tl1": {"Vzz_1e21_V_per_m2": -8.89, "asymmetry": 0.25}, "Tl2": {"Vzz_1e21_V_per_m2": 7.74, "asymmetry": 0.92}, "Se": {"Vzz_1e21_V_per_m2": -33.0, "asymmetry": 0.05}, "O1": {"Vzz_1e21_V_per_m2": 13.5, "asymmetry": 0.05, "isotope": "17O", "quadrupole_coupling_size_MHz": 8.36, "highest_NQR_line_MHz": 2.51}, "O2": {"Vzz_1e21_V_per_m2": 13.4, "asymmetry": 0.13, "isotope": "17O", "quadrupole_coupling_size_MHz": 8.27, "highest_NQR_line_MHz": 2.47}}}, "structure": {"cell": {"a": 11.19, "b": 5.934, "c": 7.308, "beta": 101.67}, "sites": [["K", "2a", 0, 0, 0], ["Tl", "2c", 0, 0, 0.5], ["Tl", "4i", 0.3284, 0, 0.3479], ["Se", "4i", 0.3361, 0, 0.8418], ["O", "4i", 0.1835, 0, 0.8223], ["O", "8j", 0.1388, 0.2742, 0.2911]], "relaxed_in": "r²SCAN", "starting_structure": "a calculated one, made by putting other elements into a structure from the Materials Project or the Crystallography Open Database and relaxing it with the learned potential PET-OMat"}, "ground_state": {"method": "r²SCAN", "program": "dft", "energy_above_hull_meV_per_atom": 12, "magnetic_order": "none"}, "notes_on_the_results": {"notes": ["Where the asymmetry is near 1, Vzz's sign and axis say little."]}, "run_times": {"this_property": ["r²SCAN single point with electric field gradients (12 atoms, 180 k-points): 21 s on 4 vCPUs (Intel Xeon)."]}}